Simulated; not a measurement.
{"formula": "InAlP2", "space_group": "P-4m2", "property": "a dopant's or impurity's charge states, levels and formation energy", "of": {"defect": "interstitial Si"}, "series": ["Guests between the atoms in InAlP2 (P-4m2)", "Si between the atoms in different crystals"], "results": {"r²SCAN": {"method": {"name": "r²SCAN supercell at one k-point, searched from several starting structures in PBEsol, with more supplied afterwards, corrected for its size, and set against HSE06's band edges, with the energies of the states that are stable or nearly so from a larger supercell of 96 atoms", "program": "VASP 6.6.1 for the supercells and the alignment of the band edges, and our DFT code for the host's permittivities, gap in HSE06 and competing phases, with our own scripts for the search, the relaxations and the size correction", "known_error": "As it's run here, against 10 measured levels of interstitials (all in Si or Ge), this method was 0.08 eV off on average, or 7% of the gap (18% at worst), where guessing mid-gap is 27% off. Any that it didn't find in the gap (2) count as at its edge. That passed our mark. The tests of the method as it's run here weren't blind: the calculation, and our rules for which values count, were refined after results on those cases had been seen, though nothing was fitted to them. Formation energies were checked only for 8 interstitial 3d metals in Si, and were 0.43 eV (16%) from measured ones on average, and mostly too low.", "formation_energies": "They are VASP's, all lowered by 0.02 eV, which is our DFT code's difference from it on single points at a charge of +2, each with its own elements. That is because VASP's PAW files here are lighter."}, "values": {"host_band_gap_in_HSE06_eV": 2.27, "stable_charges": [4, 2, 0, -2], "further_charges_may_be_stable": true, "transition_levels": [{"charges": "+4/+2", "below_conduction_band_eV": 1.72}, {"charges": "+2/0", "above_valence_band_eV": 1.18, "below_conduction_band_eV": 1.09}, {"charges": "0/-2", "above_valence_band_eV": 2.0, "below_conduction_band_eV": 0.26}], "formation_energy_with_fermi_level_at_valence_band_top_eV": {"+4": 0.45, "+3": 1.22, "+2": 1.54, "+1": 2.93, "0": 3.9, "-1": 5.96, "-2": 7.91}, "formation_energy_with_fermi_level_in_mid_gap_eV": 3.8, "growth_for_these_energies": {"favours_the_defect": "most", "chemical_potentials_from_elements_at_0_K_eV": {"Si": 0.0}, "in_equilibrium_with": ["elemental Si"]}}, "bader_charges": {"method": "Bader's partition of r²SCAN's density in our DFT code, on VASP's structures and spins, in units of e. They are usually much smaller than formal charges.", "by_the_cell's_charge": {"+4": {"guest": 1.99, "nearest_neighbours": [{"element": "P", "count": 4, "mean_charge": -1.54, "in_the_perfect_crystal": -1.59}]}, "+2": {"guest": 0.88, "nearest_neighbours": [{"element": "P", "count": 4, "mean_charge": -1.55, "in_the_perfect_crystal": -1.59}]}, "0": {"guest": 0.68, "nearest_neighbours": [{"element": "In", "count": 1, "mean_charge": 0.65, "in_the_perfect_crystal": 0.97}, {"element": "P", "count": 2, "mean_charge": -1.76, "in_the_perfect_crystal": -1.59}]}, "−2": {"guest": -1.38, "nearest_neighbours": [{"element": "In", "count": 2, "mean_charge": 0.72, "in_the_perfect_crystal": 0.97}, {"element": "Al", "count": 2, "mean_charge": 2.13, "in_the_perfect_crystal": 2.2}]}}}, "second_code": {"method": "Our DFT code repeated the stable states in r²SCAN as single points on VASP's structures and spins, with its own PAW files and its own energies of the elements. It then searched each for a lower electronic state, with the spin free and the atoms held. The structures, the band edges, any change in a larger supercell and any hydrogen-like estimate are taken from the first calculation, so those aren't checked.", "levels_above_valence_band": {"(+4/+2)": {"difference_as_percent_of_the_gap": 0.3}, "(+2/0)": {"VASP_eV": 1.18, "dft_eV": 1.19, "difference_as_percent_of_the_gap": 0.6}, "(0/−2)": {"VASP_eV": 2.0, "dft_eV": 2.0, "difference_as_percent_of_the_gap": -0.3}}, "formation_energy_from_the_elements_in_mid_gap": {"VASP_eV": 3.83, "dft_eV": 3.8, "difference_as_percent": -0.6}, "search_by_charge": {"+4": "It found no state more than 0.05 eV lower.", "+2": "It found no state more than 0.05 eV lower.", "0": "It found no state more than 0.05 eV lower.", "−2": "It found no state more than 0.05 eV lower."}}, "g0w0": {"method": "Our DFT code ran G₀W₀ from r²SCAN, without spin–orbit coupling, on the host's own cell, with a k-mesh of 4×4×3, and on the defect's closed shells, with the supercell's 48 sites and one k-point. A closed shell's quasiparticle gives the level with the atoms held, and our own code corrects that for the cell's size, taking its charge as a point. VASP's energy of the relaxation that follows is added where an electron leaves, and subtracted where one arrives. A level that takes several electrons at once is the mean of its steps. These levels weren't converged in the cell's size or checked against measurements, and a d or f level can depend strongly on the functional from which G₀W₀ starts.", "host's_gap_eV": 2.49, "levels": {"(+2/0)": {"r²SCAN's_level_as_percent_of_HSE06's_gap": 52, "G₀W₀'s_level_above_its_valence_band_eV": 1.23, "as_percent_of_its_gap": 49, "steps": [{"from_charge": 2, "to_charge": 1, "G₀W₀'s_level_with_the_atoms_held_eV": 1.83, "r²SCAN's_relaxation_energy_eV": 0.4}, {"from_charge": 0, "to_charge": 1, "G₀W₀'s_level_with_the_atoms_held_eV": 0.6, "change_in_a_larger_supercell_eV": 0.11}]}}}}, "HSE06": {"method": {"name": "HSE06 supercell at one k-point, with the atoms relaxed from where r²SCAN left them after a search in PBEsol, and from the structures that were supplied afterwards, and corrected for its size, with r²SCAN's changes of energy in a larger supercell of 96 atoms", "program": "Our DFT code, after the semilocal runs in VASP 6.6.1, with our own scripts for the search, the relaxations and the size correction", "known_error": "As it's run here, against 9 measured levels of interstitials (all in Si or Ge), this method was 0.13 eV off on average, or 12% of the gap (28% at worst), where guessing mid-gap is 26% off. Any that it didn't find in the gap (2) count as at its edge. That missed our pass mark, since it lacked over a fifth of the levels. It gave no value for 1 more. The tests of the method as it's run here weren't blind: the calculation, and our rules for which values count, were refined after results on those cases had been seen, though nothing was fitted to them."}, "values": {"host_band_gap_eV": 2.27, "stable_charges": [4, 2, 0, -2], "further_charges_may_be_stable": true, "transition_levels": [{"charges": "+4/+2", "above_valence_band_eV": 0.52, "below_conduction_band_eV": 1.74}, {"charges": "+2/0", "above_valence_band_eV": 1.17, "below_conduction_band_eV": 1.1}, {"charges": "0/-2", "above_valence_band_eV": 2.01, "below_conduction_band_eV": 0.26}]}}, "DD-RSH-CAM": {"method": {"name": "DD-RSH-CAM supercell at one k-point, with the atoms relaxed from where r²SCAN left them after a search in PBEsol, and from the structures that were supplied afterwards, and corrected for its size, with r²SCAN's changes of energy in a larger supercell of 96 atoms", "program": "Our DFT code, after the semilocal runs in VASP 6.6.1, with our own scripts for the search, the relaxations and the size correction", "known_error": "As it's run here, against 9 measured levels of interstitials (all in Si or Ge), this method was 0.23 eV off on average, or 20% of the gap (54% at worst), and mostly too high, where guessing mid-gap is 26% off. Any that it didn't find in the gap (2) count as at its edge. That missed our pass mark, since it lacked over a fifth of the levels. It gave no value for 1 more. The tests of the method as it's run here weren't blind: the calculation, and our rules for which values count, were refined after results on those cases had been seen, though nothing was fitted to them."}, "values": {"host_band_gap_eV": 2.38, "stable_charges": [4, 2, 0, -2], "further_charges_may_be_stable": true, "transition_levels": [{"charges": "+4/+2", "above_valence_band_eV": 0.58, "below_conduction_band_eV": 1.79}, {"charges": "+2/0", "above_valence_band_eV": 1.28, "below_conduction_band_eV": 1.09}, {"charges": "0/-2", "above_valence_band_eV": 2.1, "below_conduction_band_eV": 0.28}]}}}, "formation_energy_from_the_elements_in_mid_gap": {"about": "The guest comes from its element at 0 K, and any atom that it replaces returns to its own, so no compound limits their chemical potentials. The Fermi level is in the middle of HSE06's gap, and each method has its own lowest charge there. The elements have r²SCAN's structures and magnetic orders in each method, but for weak moments and moves worth under 0.05 eV, and any change that r²SCAN found in a larger supercell is added in each. Unless it's noted otherwise, the r²SCAN and rev-vdW-DF2 values are VASP's, shifted by our DFT code's difference from it on single points in r²SCAN. The HSE06 value comes from the same code and supercells as its levels, with no dispersion forces. The rev-vdW-DF2 value comes from single points in VASP on r²SCAN's structures and spins, at each charge within 0.5 eV of the lowest in r²SCAN. HSE06's and rev-vdW-DF2's formation energies haven't been checked against measurements.", "r²SCAN": {"program": "VASP, shifted towards our DFT code", "charge": 2, "energy_eV": 3.8}, "HSE06": {"program": "our DFT code", "charge": 2, "energy_eV": 3.77, "by_charge_with_fermi_level_at_valence_band_top_eV": {"+4": 0.46, "+2": 1.51, "0": 3.85, "−2": 7.86}}, "rev-vdW-DF2": {"program": "VASP, shifted towards our DFT code", "charge": 2, "energy_eV": 3.5}, "agreement": {"on_the_sign": "they agree", "spread_eV": 0.3, "spread_as_percent_of_the_mean_size": 8}}, "explaining_quantities": {"about": "These are for the first supercell, and the charges that came out stable, except those whose energy is only an estimate. Each functional relaxes from the last one's structure, and stops once it's predicted to gain under 8 meV more (16 in r²SCAN, after its first step), so distances may be a few hundredths of an Å off its own minimum, or still the last one's. One k-point can split bonds that should be equal, by as much as 6% for a soft centre in a narrow gap, and so a splitting of that size doesn't show a real distortion. A guest's move off its site may be false too. Orbitals are Kohn–Sham ones at the supercell's one k-point, which misses the band edges, and count from that functional's own valence-band top with no correction for the cell's charge, so they aren't transition levels. The nearest atoms needn't all be bonded.", "host_band_edges_on_r²SCAN's_structure_with_the_mean_potentials_aligned": {"r²SCAN": {"valence_band_top_eV": 0.0, "conduction_band_bottom_eV": 1.92}, "HSE06": {"valence_band_top_eV": -0.27, "conduction_band_bottom_eV": 2.0}}, "host_static_permittivity_in_r²SCAN_principal_values": [10.9, 10.9, 11.0], "r²SCAN": {"moments_and_shares": "within VASP's atomic spheres", "by_charge": {"+4": {"no_atom_moved_in_this_functional": true, "nearest_atoms_Å": {"P": [2.27, 2.27, 2.34, 2.34]}, "largest_move_of_a_host_atom_Å": 2.9, "the_cell's_moment_μB": 0, "highest_filled_orbital": {"percent_on_the_guest": 0}, "lowest_empty_orbital": {"eV": 1.18, "percent_on_the_guest": 8}}, "+2": {"no_atom_moved_in_this_functional": true, "nearest_atoms_Å": {"P": [2.35, 2.36, 2.36, 2.37]}, "largest_move_of_a_host_atom_Å": 0.2, "the_cell's_moment_μB": 0, "highest_filled_orbital": {"eV": 0.48, "percent_on_the_guest": 23}, "lowest_empty_orbital": {"eV": 1.87, "percent_on_the_guest": 14}}, "0": {"nearest_atoms_Å": {"P": [2.26, 2.27], "In": [2.44, 2.88]}, "largest_move_of_a_host_atom_Å": 1.08, "the_cell's_moment_μB": 0, "highest_filled_orbital": {"eV": 0.51, "percent_on_the_guest": 21}, "lowest_empty_orbital": {"eV": 2.02, "percent_on_the_guest": 4}}, "-2": {"nearest_atoms_Å": {"Al": [2.39, 2.42], "In": [2.52, 2.53]}, "largest_move_of_a_host_atom_Å": 3.27, "the_cell's_moment_μB": 0, "highest_filled_orbital": {"eV": 0.73, "percent_on_the_guest": 2}, "lowest_empty_orbital": {"eV": 2.18, "percent_on_the_guest": 1}}}}, "HSE06": {"moments_and_shares": "Hirshfeld's and Voronoi's, in our DFT code", "by_charge": {"+4": {"nearest_atoms_Å": {"P": [2.27, 2.27, 2.33, 2.33]}, "largest_move_of_a_host_atom_Å": 2.89, "the_cell's_moment_μB": 0, "highest_filled_orbital": {"eV": -0.57, "percent_on_the_guest": 0}, "lowest_empty_orbital": {"eV": 1.59, "percent_on_the_guest": 6}}, "+2": {"nearest_atoms_Å": {"P": [2.35, 2.35, 2.36, 2.36]}, "largest_move_of_a_host_atom_Å": 0.19, "the_cell's_moment_μB": 0, "highest_filled_orbital": {"eV": 0.58, "percent_on_the_guest": 15}, "lowest_empty_orbital": {"eV": 2.28, "percent_on_the_guest": 10}}, "0": {"nearest_atoms_Å": {"P": [2.26, 2.27], "In": [2.45, 2.87]}, "largest_move_of_a_host_atom_Å": 1.08, "the_cell's_moment_μB": 0, "highest_filled_orbital": {"eV": 0.54, "percent_on_the_guest": 23}, "lowest_empty_orbital": {"eV": 2.43, "percent_on_the_guest": 4}}, "-2": {"nearest_atoms_Å": {"Al": [2.4, 2.42], "In": [2.52, 2.53]}, "largest_move_of_a_host_atom_Å": 3.27, "the_cell's_moment_μB": 0, "highest_filled_orbital": {"eV": 0.72, "percent_on_the_guest": 2}, "lowest_empty_orbital": {"eV": 2.56, "percent_on_the_guest": 2}}}}, "DD-RSH-CAM": {"moments_and_shares": "Hirshfeld's and Voronoi's, in our DFT code", "by_charge": {"+4": {"nearest_atoms_Å": {"P": [2.27, 2.27, 2.33, 2.33]}, "largest_move_of_a_host_atom_Å": 2.89, "the_cell's_moment_μB": 0, "highest_filled_orbital": {"eV": -0.56, "percent_on_the_guest": 0}, "lowest_empty_orbital": {"eV": 1.72, "percent_on_the_guest": 6}}, "+2": {"no_atom_moved_in_this_functional": true, "nearest_atoms_Å": {"P": [2.35, 2.35, 2.36, 2.37]}, "largest_move_of_a_host_atom_Å": 0.2, "the_cell's_moment_μB": 0, "highest_filled_orbital": {"eV": 0.54, "percent_on_the_guest": 15}, "lowest_empty_orbital": {"eV": 2.4, "percent_on_the_guest": 9}}, "0": {"nearest_atoms_Å": {"P": [2.26, 2.27], "In": [2.46, 2.87]}, "largest_move_of_a_host_atom_Å": 1.09, "the_cell's_moment_μB": 0, "highest_filled_orbital": {"eV": 0.57, "percent_on_the_guest": 23}, "lowest_empty_orbital": {"eV": 2.56, "percent_on_the_guest": 4}}, "-2": {"nearest_atoms_Å": {"Al": [2.4, 2.42], "In": [2.53, 2.54]}, "largest_move_of_a_host_atom_Å": 3.28, "the_cell's_moment_μB": 0, "highest_filled_orbital": {"eV": 0.71, "percent_on_the_guest": 3}, "lowest_empty_orbital": {"eV": 2.69, "percent_on_the_guest": 2}}}}}, "structure": {"host": {"relaxed_in": "r²SCAN", "relaxed_by": "our DFT code", "cell": {"a": 4.016, "c": 5.694}, "sites": [["In", "1a", 0, 0, 0], ["Al", "1c", 0.5, 0.5, 0.5], ["P", "2g", 0, 0.5, 0.2724]], "starting_structure": "a calculated one, made by putting other elements into a structure from the Materials Project or the Crystallography Open Database and relaxing it with the learned potential PET-OMat"}, "defect_in_r²SCAN": {"supercell_vectors_Å": [[-4.016, -8.033, -5.694], [4.016, -8.033, 5.694], [-8.033, 4.016, 5.694]], "the_16_nearest_atoms_from_the_guest_by_charge_Å": {"+4": [["P", 1.89, 0.08, -1.26], ["P", -0.09, -1.89, 1.26], ["P", -1.98, 0.1, -1.23], ["P", -0.09, 1.98, 1.23], ["Al", -2.12, 2.13, -0.01], ["In", 1.97, -1.8, 2.76], ["In", 1.81, -1.97, -2.76], ["Al", 3.93, 0.06, 0.06], ["Al", -0.07, -3.94, -0.05], ["In", 1.93, 2.11, -2.83], ["In", -2.12, -1.92, 2.84], ["In", -2.05, -2.03, -2.97], ["In", 2.04, 2.09, 2.96], ["Al", -4.17, -0.03, 0.04], ["Al", 0.04, 4.17, -0.05], ["In", -2.12, 2.05, 3.05]], "+2": [["P", 0.0, 1.98, -1.27], ["P", 0.01, -1.98, -1.27], ["P", 1.98, 0.0, 1.29], ["P", -1.98, 0.0, 1.3], ["Al", -2.09, -2.09, 0.0], ["Al", -2.11, 2.09, 0.01], ["Al", 2.1, 2.1, 0.0], ["Al", 2.11, -2.1, 0.01], ["In", -0.01, 0.0, -3.04], ["In", 0.01, 0.0, 3.05], ["P", -4.04, -2.01, -1.31], ["P", 1.98, 4.06, 1.31], ["P", -2.01, 4.04, 1.33], ["P", -4.05, 2.01, -1.32], ["P", 1.99, -4.06, 1.3], ["P", 4.05, 2.02, -1.3]], "0": [["P", -0.86, 1.98, 0.68], ["P", -0.83, -2.02, 0.61], ["In", -0.86, -0.06, -2.28], ["In", 2.7, -0.06, -1.0], ["Al", 1.23, 2.04, 1.8], ["Al", 1.22, -2.15, 1.8], ["P", 1.19, -0.05, 2.95], ["P", 1.42, -0.12, -3.25], ["P", 3.16, 2.01, 0.4], ["P", 3.14, -2.12, 0.42], ["Al", -2.92, -2.07, 1.74], ["Al", -2.96, 1.99, 1.79], ["In", -0.84, 3.74, -1.2], ["In", -0.87, -3.87, -1.19], ["P", -2.9, -0.06, 3.0], ["P", -3.12, -0.12, -3.13]], "-2": [["Al", -2.08, -0.02, 1.18], ["Al", 2.13, -0.06, 1.14], ["In", -0.19, -2.04, -1.47], ["In", 0.12, 1.82, -1.75], ["P", 1.93, -1.34, -2.57], ["P", -1.93, -2.08, 2.43], ["P", 2.12, 1.93, 2.46], ["P", -2.06, 1.99, 2.49], ["P", 2.15, -2.08, 2.41], ["P", 0.07, 3.88, -0.21], ["P", -3.92, -0.26, -0.33], ["P", 0.07, -4.15, -0.11], ["P", 4.22, 0.07, -0.01], ["P", -1.93, 1.92, -3.28], ["In", 0.05, 1.96, 3.91], ["In", 0.13, -2.03, 3.92]]}}}, "notes": {"on all the methods": ["Charges from +4 to −2 were calculated, in a supercell of 48 atoms whose images lie 10.6 Å apart. There, at one mean-value k-point, away from Γ, VASP relaxed 249 defect structures with PBEsol, and then, with r²SCAN, the best at each charge that the defect held. A relaxation stops, often at its first step in the second functional, once it is predicted to gain under 4 meV more in the first or 8 meV in the second (16 after its first step), and that gain is counted. One that runs out of steps may have up to 50 meV left. The size correction (after Kumagai and Oba) uses a static permittivity of 10.9 to 11.0 by axis. Of the structures in PBEsol, 168 began from random places, at charges of +4, +3, +2, +1, 0, −1 and −2. An earlier best structure at each such charge was also relaxed further in PBEsol, towards a tolerance of 0.2 meV. Where PBEsol left other forms near the best there, the lowest few were relaxed in r²SCAN too. Last, 13 in PBEsol began from the best structure of a nearby charge. That stage, with its finds carried to nearby charges, lowered the first supercell's own state by 0.05 eV at −2. Since the first supercell's size can decide between close structures, seven more of them, at charges of 0, −1 and −2, were relaxed in r²SCAN in a larger one too. No clearly lower state came of that. After all that, two more structures were supplied, since other runs of ours suggested a lower state or a further stable charge. At +4 there was one that we had reached by relaxations, at this charge or others, from a starting structure with the guest in a host atom's place and that atom beside it. At −2 there was one that we had reached by relaxations, at this charge or others, from a structure that our searches by DFT had found for another guest in this crystal. Each was relaxed in r²SCAN in the first supercell and, if it was sound there, in the larger one, which decides. That lowered r²SCAN's own state by 0.61 eV at +4 and 0.18 eV at −2. Each form that we had reached so was also tried in PBEsol at any nearby charge where it seemed promising, and only the best were supplied.", "That near the conduction-band bottom, and at so high a charge, (0/−2) may not lie in the gap at all, given the error of the correction for the cell's size.", "But for what was supplied, only its likeliest places and some random ones were calculated, so a lower one may have been missed.", "A guest that takes a host atom's site, and leaves that atom between the others, can count as this defect too, but the search often misses such forms. The values aren't compared with those of the two as separate defects, which may cost less.", "At a charge of +4 it has in effect taken one Al's site in the first supercell, so the atom without a site is the host's.", "At a charge of −2 it has in effect taken one P's site in the first supercell, so the atom without a site is the host's.", "Only the nearest neighbours are listed, so longer bonds may be left out.", "Every value leaves out spin–orbit coupling, which in r²SCAN narrows the host's gap by 0.05 eV (3%).", "The host was relaxed with its symmetry kept. On a coarser k-mesh that both codes took, VASP's gap with the supercell's PAW files differs from our DFT code's in HSE06 by +0.003 eV (+0.1%), and in DD-RSH-CAM by +0.011 eV (+0.5%).", "DD-RSH-CAM's share of exact exchange comes from the electronic permittivity in r²SCAN, and wasn't made self-consistent. Fitted to the screening in the random-phase approximation on r²SCAN's bands, its inverse range is 1.22 Å⁻¹.", "The search can still miss a lower structure. In 91 settled defects of a random sample, twelve further random starting structures at each charge that they held lowered the least energy at some Fermi level by over 0.1 eV in 11, in r²SCAN's first supercell. The median of those falls was 0.4 eV (17% of the gap), and the largest 1.9 eV. Counting unstable charges too, 27 of 424 states fell by over 0.1 eV. This record's search had one more round than was tested there, and how often that still misses a structure wasn't measured.", "At a charge of −2, the search's last stage replaced its earlier state, for a gain of under 0.5 eV. That earlier state could still be the lower in a larger supercell or a hybrid.", "To scale any error here, 0.1 eV is 4.4% of this crystal's gap in HSE06. The tests and other runs of ours that the methods' notes cite mostly used earlier builds of the programs."], "on r²SCAN": ["Aligned by the mean electrostatic potential, HSE06's valence-band top lies 0.27 eV below r²SCAN's, and its conduction-band bottom 0.08 eV above r²SCAN's, whose gap is 1.92 eV with the supercell's settings. Unless it is said below, a deep level stays put while those edges move, so its depth changes by that edge's shift.", "With r²SCAN, VASP also relaxed the states that are stable or nearly so in a larger supercell, of 96 atoms whose images lie 13.9 Å apart, and corrected them likewise. That changed their energies by −0.44 eV at +4, 0.00 eV at +3, +0.03 eV at +2, +0.03 eV at +1, +0.14 eV at 0, +0.09 eV at −1 and +0.24 eV at −2. The results include those changes, while the structures and the relaxation that follows a capture are the first cell's. Any other charge takes the change of the nearest one that was repeated. Counting from the valence-band top, the first cell alone gave (+4/+2) at 0.31 eV; (+2/0) at 1.13 eV; (0/−2) at 1.95 eV. A still larger cell might move (+4/+2) by up to as much again, either way.", "The level (+4/+2) takes more than one electron at once (negative U), and there the charge +3 lies 0.23 eV higher. The level (+2/0) takes more than one electron at once (negative U), and there the charge +1 lies 0.21 eV higher. The level (0/−2) takes more than one electron at once, but there the charge −1 lies 0.06 eV higher, so near that a negative U isn't shown.", "At a charge of +2, it has 4 P at 2.36 Å. At a charge of +4, it has 4 P at 2.27 to 2.34 Å, and one Al atom has moved 2.9 Å away from it. At a charge of 0, it has 2 P at 2.26 Å and 1 In at 2.44 Å, and one In atom has moved 1.1 Å away from it. At a charge of −2, it has 2 Al at 2.41 Å and 2 In at 2.52 Å, and one P atom has moved 3.3 Å away from it, and two P have formed a bond of 2.17 Å.", "At a charge of +1 the defect can capture an electron from the conduction-band bottom, which frees 1.30 eV. The atoms then move, by 6.6 amu^½ Å in mass-weighted distance, and give 0.55 eV to phonons, so the emission peaks at 0.75 eV. Of that relaxation, 0.05 eV is the correction for the cell's size, mostly for the ions' polarisation beyond it. The motion and its forces are only those within the cell. By the forces that set off that motion, the phonons' mean energy is 26 meV, and so the Huang–Rhys factor is 21. That makes the band 0.28 eV wide at half its height in the cold, and 0.41 eV at 300 K. The two states' parabolas cross 0.26 eV up, which is the classical barrier to capture without light. Any error in HSE06's gap passes into these energies. This capture is at the level (+1/0), 0.97 eV above the valence-band top and 1.30 eV below the conduction-band bottom. That isn't among the levels above, since the state at a charge of +1 misses being stable by 0.21 eV where it comes nearest. In that state, with one unpaired electron and 62% of the atoms' spin on one In, one Si and one P, it has 3 P at 2.29 to 2.76 Å, 1 In at 2.55 Å and 2 Al at 2.72 to 2.75 Å, and one In atom has moved 0.7 Å away from it. Stiff modes rule the phonons' mean energy, so the Huang–Rhys factor is a lower bound. In our tests of an earlier version of this method in GaN, emission peaks were 0.15 to 0.9 eV too low, or 4 to 26% of its gap.", "The size correction reaches 3.2 eV in the first supercell, so the energy at a charge of +4 and +3 is less sure.", "The chemical potentials rest on energies at 0 K in r²SCAN, by our DFT code, of the elements, the host and any competing phases, each relaxed within its symmetry and searched for lower magnetic states in small cells. Those phases were picked from lists of known and predicted crystals by earlier calculations and learned potentials' estimates, so one may have been missed. Unmeasured cells that seem to be only the host with a little of the guest weren't counted."], "on HSE06": ["Our DFT code then relaxed the perfect cell and nine of the defect's structures in HSE06, on the same lattice. The perfect cell's atoms hardly moved. The valence-band top and the gap of 2.27 eV are HSE06's by our DFT code for the crystal's own cell, whose atoms were relaxed likewise, but on a k-mesh and with its symmetry kept. That hardly changed the gap.", "At each structure's end our DFT code searched for a lower electronic state, with the net spin free. The atoms were held in that search, so it can miss a state that is lower only once they have moved. For the states that count it found none more than 0.03 eV lower.", "Last, this hybrid relaxed the defect straight from each supplied structure. At +4 and −2 that gave the state that counts, whose gain on relaxing is from there.", "With r²SCAN, VASP also relaxed the states that are stable or nearly so in a larger supercell, of 96 atoms whose images lie 13.9 Å apart, and corrected them likewise. That changed their energies by −0.44 eV at +4, 0.00 eV at +3, +0.03 eV at +2, +0.03 eV at +1, +0.14 eV at 0, +0.09 eV at −1 and +0.24 eV at −2. HSE06 wasn't run in that cell, and its energies at those charges are given the same changes. A still larger cell might move a level by up to as much again, either way. Any other charge takes the change of the nearest one that was repeated.", "As the Fermi level rises through the gap, the defect's charge goes from +4 to +2, then 0, then −2. (+4/+2) lies 0.52 eV above the valence-band top and 1.74 eV below the conduction-band bottom. It takes more than one electron at once (negative U), and there the charge +3 lies 0.25 eV higher. (+2/0) lies 1.17 eV above the valence-band top and 1.10 eV below the conduction-band bottom. It takes more than one electron at once (negative U), and there the charge +1 lies 0.26 eV higher. (0/−2) lies 2.01 eV above the valence-band top and 0.26 eV below the conduction-band bottom. It takes more than one electron at once, but there the charge −1 lies 0.07 eV higher, so near that a negative U isn't shown.", "Counting from the valence-band top, the study from r²SCAN's energies, in the same gap, has (+4/+2) at 0.54 eV; (+2/0) at 1.18 eV; (0/−2) at 2.00 eV.", "At a charge of +2, it has 4 P at 2.36 Å. At a charge of +4, it has 4 P at 2.27 to 2.33 Å, and one Al atom has moved 2.9 Å away from it. At a charge of 0, it has 2 P at 2.27 Å and 1 In at 2.45 Å, and one In atom has moved 1.1 Å away from it. At a charge of −2, it has 2 Al at 2.41 Å and 2 In at 2.53 Å, and one P atom has moved 3.3 Å away from it, and two P have formed a bond of 2.18 Å.", "The defect's own relaxation in HSE06 gained 0.01 eV at +4, 0.00 eV at +3, 0.00 eV at +2, 0.01 eV at +1, 0.01 eV at 0, 0.01 eV at −1 and 0.01 eV at −2.", "The following capture's numbers are only for information, and aren't settled, since one of its two states isn't counted as stable. At a charge of +1 the defect can capture an electron from the conduction-band bottom, which frees 1.35 eV. The atoms then move, by 6.4 amu^½ Å in mass-weighted distance, and give 0.55 eV to phonons, so the emission peaks at 0.80 eV. Of that relaxation, 0.05 eV is the correction for the cell's size, mostly for the ions' polarisation beyond it. The motion and its forces are only those within the cell. By the forces that set off that motion, the phonons' mean energy is 27 meV, and so the Huang–Rhys factor is 20. That makes the band 0.29 eV wide at half its height in the cold, and 0.41 eV at 300 K. The two states' parabolas cross 0.30 eV up, which is the classical barrier to capture without light. Any error in HSE06's gap passes into these energies. This capture is at the level (+1/0), 0.92 eV above the valence-band top and 1.35 eV below the conduction-band bottom. That isn't among the levels above, since the state at a charge of +1 misses being stable by 0.26 eV where it comes nearest. In that state, with one unpaired electron and 49% of the atoms' spin on one Si, one In and one P, it has 3 P at 2.29 to 2.78 Å, 1 In at 2.56 Å and 2 Al at 2.74 to 2.76 Å, and one In atom has moved 0.7 Å away from it."], "on DD-RSH-CAM": ["Our DFT code then relaxed the perfect cell and nine of the defect's structures in DD-RSH-CAM, on the same lattice. The perfect cell's atoms moved by up to 0.01 Å, which gained 0.00 eV, and the defect's structures were given the same moves beforehand. The valence-band top and the gap of 2.38 eV are DD-RSH-CAM's by our DFT code for the crystal's own cell, whose atoms were relaxed likewise, but on a k-mesh and with its symmetry kept. That hardly changed the gap. DD-RSH-CAM's share of exact exchange falls from 100% at short range to 12% at long range, which is the inverse of the crystal's electronic permittivity, and is half way between at 0.4 Å.", "At each structure's end our DFT code searched for a lower electronic state, with the net spin free. The atoms were held in that search, so it can miss a state that is lower only once they have moved. For the states that count it found none more than 0.03 eV lower.", "Last, this hybrid relaxed the defect straight from each supplied structure. At +4 and −2 that gave the state that counts, whose gain on relaxing is from there.", "With r²SCAN, VASP also relaxed the states that are stable or nearly so in a larger supercell, of 96 atoms whose images lie 13.9 Å apart, and corrected them likewise. That changed their energies by −0.44 eV at +4, 0.00 eV at +3, +0.03 eV at +2, +0.03 eV at +1, +0.14 eV at 0, +0.09 eV at −1 and +0.24 eV at −2. DD-RSH-CAM wasn't run in that cell, and its energies at those charges are given the same changes. A still larger cell might move a level by up to as much again, either way. Any other charge takes the change of the nearest one that was repeated.", "As the Fermi level rises through the gap, the defect's charge goes from +4 to +2, then 0, then −2. (+4/+2) lies 0.58 eV above the valence-band top and 1.79 eV below the conduction-band bottom. It takes more than one electron at once (negative U), and there the charge +3 lies 0.24 eV higher. (+2/0) lies 1.28 eV above the valence-band top and 1.09 eV below the conduction-band bottom. It takes more than one electron at once (negative U), and there the charge +1 lies 0.26 eV higher. (0/−2) lies 2.10 eV above the valence-band top and 0.28 eV below the conduction-band bottom. It takes more than one electron at once, but there the charge −1 lies 0.05 eV higher, so near that a negative U isn't shown.", "Counting from the valence-band top, the study from r²SCAN's energies, in HSE06's gap of 2.3 eV, has (+4/+2) at 0.54 eV; (+2/0) at 1.18 eV; (0/−2) at 2.00 eV. That puts (+4/+2) 1.72 eV, (+2/0) 1.09 eV and (0/−2) 0.26 eV below HSE06's conduction-band bottom.", "At a charge of +2, it has 4 P at 2.36 Å. At a charge of +4, it has 4 P at 2.27 to 2.33 Å, and one Al atom has moved 2.9 Å away from it. At a charge of 0, it has 2 P at 2.26 Å and 1 In at 2.46 Å, and one In atom has moved 1.1 Å away from it. At a charge of −2, it has 2 Al at 2.41 Å and 2 In at 2.53 Å, and one P atom has moved 3.3 Å away from it, and two P have formed a bond of 2.18 Å.", "The defect's own relaxation in DD-RSH-CAM gained 0.01 eV at +4, 0.00 eV at +3, 0.00 eV at +2, 0.01 eV at +1, 0.01 eV at 0, 0.01 eV at −1 and 0.01 eV at −2.", "The following capture's numbers are only for information, and aren't settled, since one of its two states isn't counted as stable. At a charge of +1 the defect can capture an electron from the conduction-band bottom, which frees 1.35 eV. The atoms then move, by 6.5 amu^½ Å in mass-weighted distance, and give 0.53 eV to phonons, so the emission peaks at 0.82 eV. Of that relaxation, 0.05 eV is the correction for the cell's size, mostly for the ions' polarisation beyond it. The motion and its forces are only those within the cell. By the forces that set off that motion, the phonons' mean energy is 26 meV, and so the Huang–Rhys factor is 20. That makes the band 0.28 eV wide at half its height in the cold, and 0.41 eV at 300 K. The two states' parabolas cross 0.32 eV up, which is the classical barrier to capture without light. Any error in DD-RSH-CAM's gap passes into these energies. This capture is at the level (+1/0), 1.03 eV above the valence-band top and 1.35 eV below the conduction-band bottom. That isn't among the levels above, since the state at a charge of +1 misses being stable by 0.26 eV where it comes nearest. In that state, with one unpaired electron and 49% of the atoms' spin on one Si, one In and one P, it has 3 P at 2.29 to 2.77 Å, 1 In at 2.56 Å and 2 Al at 2.73 to 2.76 Å, and one In atom has moved 0.7 Å away from it."]}, "run_times": ["HSE06 single point, with a search for lower states, in our DFT code, 2 runs (48 to 49 atoms): 37 to 66 s each on 8 vCPUs (AMD EPYC, Intel Xeon).", "HSE06 relaxation, with a search for lower states, in our DFT code, 8 runs (48 to 49 atoms): 31 to 297 s each on 8 vCPUs (AMD EPYC, Intel Xeon).", "HSE06 band edges of the host in our DFT code (4 atoms): 3 s on 16 vCPUs (AMD EPYC).", "HSE06 relaxation of the host's own cell in our DFT code (4 atoms): 10 s on 8 vCPUs (Intel Xeon).", "HSE06 band edges of the host in our DFT code (4 atoms): 5 s on 8 vCPUs (AMD EPYC).", "DD-RSH-CAM single point, with a search for lower states, in our DFT code, 2 runs (48 to 49 atoms): 85 to 109 s each on 8 vCPUs (AMD EPYC, Intel Xeon).", "DD-RSH-CAM relaxation, with a search for lower states, in our DFT code, 8 runs (48 to 49 atoms): 56 to 419 s each on 8 vCPUs (AMD EPYC, Intel Xeon).", "DD-RSH-CAM band edges of the host in our DFT code (4 atoms): 5 s on 16 vCPUs (AMD EPYC).", "DD-RSH-CAM relaxation of the host's own cell in our DFT code (4 atoms): 28 s on 8 vCPUs (Intel Xeon).", "DD-RSH-CAM band edges of the host in our DFT code (4 atoms): 12 s on 8 vCPUs (Intel Xeon).", "HSE06 relaxation, with a search for lower states, in our DFT code, 2 runs (49 atoms): 12 s each on one H100.", "DD-RSH-CAM relaxation, with a search for lower states, in our DFT code, 2 runs (49 atoms): 16 to 17 s each on one H100.", "HSE06 single point of a reference in our DFT code (2 atoms): 7 s on 8 vCPUs (AMD EPYC).", "r²SCAN single point, with a search for lower states, in our DFT code, 5 runs (48 to 49 atoms): 27 to 45 s each on 8 vCPUs (AMD EPYC, AMD EPYC 9755, Intel Xeon).", "r²SCAN single point of a reference in our DFT code (2 atoms): 2 s on 8 vCPUs (AMD EPYC).", "G₀W₀ of the host in our DFT code (4 atoms): 7 s on 16 vCPUs (AMD EPYC).", "G₀W₀ of a doped supercell in our DFT code, 2 runs (49 atoms): 101 to 115 s each on 16 vCPUs (Intel Xeon)."]}